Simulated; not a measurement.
{"formula": "YAu2Si", "space_group": "Cmcm", "property": "plasma frequency and Fermi velocity", "method": {"name": "r²SCAN", "program": "The DFT code and BoltzTraP2 26.3.1", "known_error": "In our tests on 28 metals, its plasma frequencies missed the measured ones by 13% in the median and were mostly too high, most of all in the magnets Fe and FeSn, at 1.7 and 2.6 times the measured."}, "notes": ["BoltzTraP2 interpolated the bands from 228 irreducible k-points. The sums over the Fermi surface are at 300 K, without spin–orbit coupling. The plasma frequency is Drude's, unscreened. All electrons are taken to have one mean free path λ, which isn't calculated. Correlations that make electrons heavier are left out."], "caution": "The crystal's structure or ground state is in some doubt; see the notes after the results.", "structure": {"cell": {"a": 4.152, "b": 10.369, "c": 7.067}, "sites": [["Y", "4c", 0, 0.0665, 0.25], ["Au", "8f", 0, 0.3644, 0.0498], ["Si", "4c", 0, 0.7804, 0.25]], "relaxed_in": "r²SCAN", "starting_structure": "a calculated one from the Alexandria database"}, "values": {"plasma_frequency_eV": 3.83, "rms_fermi_velocity_1e5_m_per_s": 5.5, "resistivity_times_mean_free_path_1e-16_ohm_m2": 19.8, "lowest_plasma_frequency_eV": 2.94, "highest_plasma_frequency_eV": 4.93, "resistivity_times_mean_free_path_along_best_axis_1e-16_ohm_m2": 12.9, "resistivity_times_mean_free_path_along_worst_axis_1e-16_ohm_m2": 30.1}, "ground_state": {"method": "r²SCAN", "program": "dft", "energy_above_hull_meV_per_atom": 45, "magnetic_order": "none"}, "notes_on_the_results": {"notes": ["The plasma frequency is 4.93 eV along a, 3.34 along b and 2.94 along c, with a root mean square of 3.83. On their own k-mesh, these sums have 0.35 states per eV and atom at the Fermi level.", "The resistivity times λ is 12.9 × 10⁻¹⁶ Ω m² along a, 24.2 along b and 30.1 along c, with a harmonic mean of 19.8.", "The remaining notes are on the crystal's structure and ground state.", "The crystal lies 45 meV per atom above another structure of this formula, one built by analogy with a form of RbAu₂Si, in space group Pnma."]}, "run_times": {"this_property": ["r²SCAN single point with band energies (8 atoms, 288 k-points, bands at 102 k-points): 22 s on 4 vCPUs (AMD EPYC).", "r²SCAN single point with band energies, 2 runs (8 atoms, 288 k-points): 13 s (bands at 228 k-points) and 14 s (bands at 320 k-points) on 16 vCPUs (AMD EPYC).", "BoltzTraP2, band interpolation and Boltzmann transport, 2 runs (8 atoms): 4 s (3 bands, 102 irreducible k-points) and 4 s (4 bands, 228 irreducible k-points) on 4 vCPUs (AMD EPYC).", "Together these used 9.2 vCPU-minutes."]}}